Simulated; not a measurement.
{"step": "the O vacancy + H₂ → 2 H on its cations", "site": "a vacancy of O", "place": "2.7 Å into the amorphous Al₂O₃ from interface 1, the Ga face, (0001), of GaN under Al₂O₃", "stack": "Al₂O₃ on GaN(0001)", "series": ["the reactions of one O vacancy (at O206, a vacancy of O) in a stack of Al₂O₃ on GaN(0001), by the reagent", "the step the O vacancy + H₂ → 2 H on its cations, at the O vacancy of amorphous Al₂O₃ in a stack of Al₂O₃ on GaN(0001), by its depth at interface 1, the Ga face, (0001), of GaN under Al₂O₃"], "model": "The clean cell has 285 atoms and is 11.5 × 11.5 Å in the plane. It repeats 13 Å of GaN and 11 Å of amorphous Al₂O₃, with no vacuum. The cell is a periodic stack of 13 Å of GaN(0001), at its own r²SCAN lattice in the plane, and 11 Å of amorphous Al₂O₃, of about 3.2 g/cm³. The channel's two faces have 14 Ga–O, 12 N–Al, 3 N–H and 1 Ga–H bonds. The film has just enough oxygen to close every shell. The learned potentials NEP89 and PET-MAD melted the film and cooled it over about 110 ps, with restraints that kept the faces' chosen bonds, the layers and a small dipole, and hindered its crystallising. It was chosen from several such quenches for a clean gap and a weak field in the channel, in r²SCAN. r²SCAN made and undid 24 defects in it, to let it settle, and relaxed its atoms and its period. A real interface has many local structures, and this is only one model. The disorder of so small a cell leaves a built-in field of about 0.9 V/nm in the film, in HSE06, which shifts its levels with depth. The Al₂O₃ has partly ordered, following the crystal, with its O in five planes, so it is no true glass, though its band edges are taken as the glass's.", "method": "Plane-wave PAW DFT in our DFT code, with waves that fade out about a cutoff of 510 eV and end at 561, the one k-point (¼, ¼, ¼) and 0.01 eV of Gaussian smearing. A model of springs sketched routes for this step, with its possible partners and the sides from which they meet. A learned potential followed those, and proposed 3 routes. The meta-GGA r²SCAN took a single point at each one's top, and relaxed the ends of each, with all atoms free in a fixed lattice. It ran a climbing-image nudged elastic band of five inner images on 3 of them, and the one with about the lowest top is given, with a preference for the named bonds and for low ends. The screened hybrid HSE06 then relaxed that route's ends and band again. The values in the double range-separated hybrid HISS are single points on HSE06's structures. The values in r²SCAN+rVV10 and the GGA RPBE are single points on r²SCAN's structures. The periodic images of each stage's fitted dipole are removed by this study's own model of layered dielectrics. Every functional's start, top and end were solved with a search for lower electronic states. This is one step at one site of one model, and another mechanism can be lower. The energies have no vibrations, tunnelling or temperature.", "known_errors": "Against 10 measured activation energies of H₂'s reaction with dangling bonds and of the H's loss, with zero-point terms, HSE06 was 0.35 eV off on average (16% of their size). That missed our marks, but beat predicting no change between like cases. The others' mean misses were: HISS 0.36 eV (17%), r²SCAN 0.39 eV (18%). At the Si and Ge of a channel, its barriers counted from H₂ in the gas were on average 0.33 eV too low (21%), and its energies to free an H atom 0.48 eV too high (18%). Some of the measured barriers count from H₂ dissolved in the oxide, which could move that first error by 0.1 eV (6%) either way. Those are all in Si, SiGe, SiC or SiO₂, and no other material's, passivant's or step's energy was checked. In 162 cases drawn at random, a wider search from another seed found a top over 0.1 eV lower in r²SCAN for 11, by up to 1.05 eV (65% of its barrier). In 124 cases, VASP's r²SCAN barrier on the same structures differed by 0.01 eV on average (0.9%). A site alone was relaxed once from the clean stack's structure, with no search for lower forms. ", "notes": ["In r²SCAN another route's start, with the reactants placed otherwise, lies 0.15 eV under this one's, so the barrier from there is that much higher."], "conventions": "The reaction energy is the end's less the start's. Each is this route's own local minimum, with the reactants or the products side by side, and their lowest form can lie well under it. Atoms keep their numbers in the clean stack, but for added ones and the site's own H, which follow those, and z runs across the layers. Each near atom is given in one periodic image, so a bond may cross the cell's edge. An IAO charge is an atom's charge in our DFT code's intrinsic atomic orbitals.", "bonds_in_HSE06": {"broken": ["O164–Al276", "Al174–Al214", "O181–Al209", "O267–Al276", "H286–H287"], "formed": ["O164–Al189", "Al174–H286", "Al174–H287", "Al214–H287", "O267–Al275", "Al276–H286"]}, "barrier_eV": {"HSE06": 0.21, "HISS": 0.3, "r²SCAN": 0.09, "r²SCAN+rVV10": 0.09, "RPBE": 0.07}, "reverse_barrier_eV": {"HSE06": 1.69, "HISS": 1.82, "r²SCAN": 1.76, "r²SCAN+rVV10": 1.76, "RPBE": 1.85}, "reaction_energy_eV": {"HSE06": -1.48, "HISS": -1.52, "r²SCAN": -1.66, "r²SCAN+rVV10": -1.67, "RPBE": -1.78}, "eV over the neutral site alone and H₂ in the gas": {"start": {"HSE06": 0.81, "HISS": 0.57, "r²SCAN": 0.87, "r²SCAN+rVV10": 0.78, "RPBE": 1.72}, "top": {"HSE06": 1.02, "HISS": 0.88, "r²SCAN": 0.96, "r²SCAN+rVV10": 0.87, "RPBE": 1.79}, "end": {"HSE06": -0.66, "HISS": -0.94, "r²SCAN": -0.79, "r²SCAN+rVV10": -0.88, "RPBE": -0.06}}, "agreement_of_the_functionals": {"spread_of_the_barrier": "0.23 eV, or 110% of HSE06's barrier", "all_give_the_reaction_energy_one_sign": true}, "paths": {"HSE06": {"distance_along_it_angstrom": [0.0, 0.86, 1.56, 2.19, 2.9, 3.49, 4.09], "uncorrected_energy_eV": [0.0, 0.21, -0.77, -1.27, -1.38, -1.45, -1.48], "lengths_angstrom": {"O164–Al189": [2.53, 2.41, 2.36, 2.23, 1.95, 1.89, 1.87], "O164–Al276": [1.85, 1.93, 2.04, 2.13, 2.59, 2.95, 3.13], "Al174–Al214": [2.66, 2.8, 2.97, 3.12, 3.15, 3.13, 3.1], "Al174–H286": [2.56, 2.28, 2.24, 2.02, 1.89, 1.89, 1.87], "Al174–H287": [2.15, 1.85, 1.71, 1.7, 1.73, 1.74, 1.76], "O181–Al209": [2.12, 2.18, 2.19, 2.29, 2.5, 2.54, 2.61], "Al214–H286": [3.25, 3.1, 3.35, 3.53, 3.37, 3.23, 3.03], "Al214–H287": [2.62, 2.17, 1.74, 1.67, 1.67, 1.67, 1.67], "O267–Al275": [2.66, 2.66, 2.68, 2.66, 2.47, 2.34, 2.21], "O267–Al276": [2.13, 2.22, 2.27, 2.27, 2.35, 2.67, 2.83], "Al276–H286": [2.07, 1.76, 1.61, 1.65, 1.6, 1.57, 1.57], "H286–H287": [0.76, 0.97, 1.72, 2.15, 2.13, 2.11, 2.1]}}, "r²SCAN": {"distance_along_it_angstrom": [0.0, 0.72, 1.42, 2.05, 2.76, 3.43, 4.13], "uncorrected_energy_eV": [0.0, 0.09, -0.81, -1.4, -1.54, -1.63, -1.66], "lengths_angstrom": {"O164–Al189": [2.49, 2.39, 2.34, 2.24, 1.96, 1.89, 1.86], "O164–Al276": [1.86, 1.93, 2.04, 2.12, 2.58, 2.97, 3.17], "Al174–Al214": [2.67, 2.78, 2.95, 3.09, 3.14, 3.12, 3.08], "Al174–H286": [2.53, 2.3, 2.25, 2.02, 1.87, 1.86, 1.86], "Al174–H287": [2.11, 1.86, 1.71, 1.69, 1.73, 1.74, 1.76], "O181–Al209": [2.13, 2.18, 2.19, 2.28, 2.5, 2.55, 2.63], "Al214–H286": [3.25, 3.11, 3.32, 3.51, 3.36, 3.2, 3.0], "Al214–H287": [2.57, 2.2, 1.75, 1.66, 1.66, 1.66, 1.66], "O267–Al275": [2.65, 2.65, 2.66, 2.65, 2.47, 2.31, 2.16], "O267–Al276": [2.14, 2.22, 2.26, 2.27, 2.33, 2.68, 2.85], "Al276–H286": [2.02, 1.77, 1.61, 1.65, 1.6, 1.57, 1.57], "H286–H287": [0.77, 0.94, 1.68, 2.12, 2.11, 2.1, 2.1]}}}, "hydrogen's_vibrations_in_r²SCAN": {"moving_atoms_with_all_others_held": ["H286", "H287"], "harmonic_modes_per_cm": {"start": [356, 473, 528, 907, 961, 3822], "top": [104, 704, 910, 1241, 1466, 1846], "end": [677, 954, 1051, 1131, 1727, 2034], "H₂ in the gas": [4437]}, "note": "The top's unstable mode needs atoms that are held here, so it isn't among these, and the top's zero-point term keeps a mode too many.", "zero_point_energy_to_add_eV": {"barrier": {"H": -0.048, "D": -0.034}, "top_over_H₂_in_the_gas": {"H": 0.11, "D": 0.08}, "reverse_barrier": {"H": -0.081, "D": -0.057}, "reaction_energy": {"H": 0.033, "D": 0.023}}}, "rates": {"about": "Estimates as (kT/h) exp(−barrier/kT), with any zero-point term above, and with no entropy or tunnelling. They are for atoms that already lie as at that end, so the supply of a reactant isn't in them. A barrier under 0.15 eV has none, nor has a path with no top between its ends, or an end that is held or that lies over a dip. The isotope ratio is from the harmonic partition functions of the modes above. An error of 0.1 eV is a factor of 18 at 125 °C, and of 6 at 400 °C.", "forward at 125 °C": {"log10_per_second": {"HSE06": 10.9, "HISS": 9.7}, "spread_in_decades": 1.2, "rate_over_that_with_D_for_every_moving_H": 1.7}, "forward at 400 °C": {"log10_per_second": {"HSE06": 11.9, "HISS": 11.3}, "spread_in_decades": 0.6, "rate_over_that_with_D_for_every_moving_H": 1.4}, "reverse at 125 °C": {"log10_per_second": {"HSE06": -7.4, "HISS": -9.1, "r²SCAN": -8.3, "r²SCAN+rVV10": -8.3, "RPBE": -9.5}, "spread_in_decades": 2.1, "rate_over_that_with_D_for_every_moving_H": 1.6}, "reverse at 400 °C": {"log10_per_second": {"HSE06": 1.1, "HISS": 0.1, "r²SCAN": 0.6, "r²SCAN+rVV10": 0.6, "RPBE": -0.1}, "spread_in_decades": 1.2, "rate_over_that_with_D_for_every_moving_H": 1.2}}, "electrons_in_HSE06": {"gap of GaN, eV": 3.21, "start": {"iao_charges": {"H286": 0.05, "H287": 0.04, "Al174": 0.89, "Al276": 1.28, "Al214": 0.91}, "localised orbitals over the valence edge of GaN": [{"eV": 1.38, "spin": "both", "filling": 1.0, "largest_shares": {"Al214": 0.27, "Al174": 0.25, "H287": 0.09, "O177": 0.08}}]}, "top": {"iao_charges": {"H286": -0.15, "H287": 0.06, "Al174": 1.02, "Al276": 1.2, "Al214": 1.0}, "localised orbitals over the valence edge of GaN": [{"eV": 1.29, "spin": "both", "filling": 1.0, "largest_shares": {"H286": 0.2, "H287": 0.17, "Al214": 0.16, "Al174": 0.13}}]}, "end": {"iao_charges": {"H286": -0.24, "H287": -0.26, "Al174": 1.22, "Al276": 1.22, "Al214": 1.25}}}, "ends_in_HSE06": {"start": [{"atom": "H286", "bonds_angstrom": {"H287": 0.765}}, {"atom": "H287", "bonds_angstrom": {"H286": 0.765}}, {"atom": "Al174", "bonds_angstrom": {"O217": 1.725, "O169": 1.828, "O207": 1.857, "Al214": 2.66}, "bond_angles_degrees": [90.3, 97.6, 105.2, 107.5, 119.2, 138.3]}, {"atom": "Al276", "bonds_angstrom": {"O154": 1.795, "O153": 1.845, "O234": 1.852, "O164": 1.853, "O267": 2.129}}, {"atom": "Al214", "bonds_angstrom": {"O177": 1.772, "O157": 1.829, "O156": 1.849, "Al174": 2.66}, "bond_angles_degrees": [86.5, 89.6, 99.4, 108.7, 114.7, 143.0]}], "end": [{"atom": "H286", "bonds_angstrom": {"Al276": 1.575, "Al174": 1.872}, "bond_angles_degrees": [127.8]}, {"atom": "H287", "bonds_angstrom": {"Al214": 1.665, "Al174": 1.76}, "bond_angles_degrees": [129.5]}, {"atom": "Al174", "bonds_angstrom": {"O217": 1.71, "H287": 1.76, "O207": 1.796, "O169": 1.8, "H286": 1.872}}, {"atom": "Al276", "bonds_angstrom": {"H286": 1.575, "O154": 1.753, "O153": 1.785, "O234": 1.837}, "bond_angles_degrees": [83.2, 100.1, 109.0, 114.9, 115.3, 134.5]}, {"atom": "Al214", "bonds_angstrom": {"H287": 1.665, "O177": 1.733, "O156": 1.767, "O157": 1.77}, "bond_angles_degrees": [92.5, 96.7, 111.3, 111.9, 116.7, 124.9]}]}, "near_atoms_in_HSE06_angstrom": {"start": {"H287": [-0.4, 0.34, -0.12], "H286": [-0.81, 0.99, -0.07], "Al174": [0.59, -0.22, 1.71], "Al214": [2.03, -0.54, -0.51], "Al276": [-2.37, -0.04, -0.96], "O153": [-1.22, -1.24, -1.75], "O217": [-1.06, -0.33, 2.2], "O207": [0.61, 1.58, 2.13], "O157": [1.97, 0.88, -1.67], "O234": [-2.5, -1.46, 0.22], "O154": [-1.98, 1.58, -1.62], "Al209": [-1.91, -1.76, 1.91], "O177": [3.35, 0.26, 0.37], "Al196": [-1.6, -2.79, -0.83], "O169": [1.28, -1.43, 2.9], "O181": [-0.8, -3.23, 0.85], "Al178": [-0.93, 2.56, 2.21], "O197": [-1.23, 3.21, 0.59], "O238": [2.12, -3.07, 0.46], "O156": [2.75, -1.82, -1.63], "O267": [-3.76, 0.77, 0.44], "Al200": [3.46, 1.69, -0.83], "Al275": [-2.83, 2.97, -0.75], "Al283": [2.33, -2.67, 2.18], "O164": [-4.05, -0.31, -1.69], "Al189": [-4.22, -1.02, 0.73], "O161": [4.8, 0.74, -1.82], "Ga149": [-3.89, -0.5, -3.58], "Al211": [-5.13, 1.11, -1.01]}, "top, those over 0.1 Å from the start": {"H287": [0.0, 0.0, 0.0], "H286": [-0.83, 0.49, 0.06], "Al174": [0.51, -0.19, 1.77], "Al276": [-2.24, -0.01, -0.89], "O217": [-1.09, -0.38, 2.33], "O238": [2.08, -2.95, 0.44]}, "end, those over 0.1 Å from the start": {"H287": [0.98, -0.98, 0.33], "H286": [-0.37, 0.63, 0.27], "Al174": [0.43, -0.15, 1.78], "Al214": [2.23, -0.58, -0.71], "Al276": [-1.44, 0.0, -0.7], "O153": [-0.84, -1.36, -1.69], "O217": [-1.16, -0.32, 2.4], "O157": [1.85, 0.85, -1.68], "O234": [-2.33, -1.34, 0.19], "O154": [-1.93, 1.42, -1.59], "Al209": [-2.17, -1.6, 1.99], "O177": [3.15, 0.34, 0.44], "Al196": [-1.47, -2.86, -0.81], "O169": [1.3, -1.36, 2.78], "O181": [-0.66, -3.36, 0.79], "O238": [2.2, -3.11, 0.39], "O156": [2.88, -1.89, -1.71], "O267": [-3.79, 1.03, 0.47], "Al200": [3.29, 1.83, -0.8], "Al275": [-2.92, 2.73, -0.63], "O164": [-4.43, -0.41, -1.49], "Al189": [-4.18, -0.83, 0.31], "O161": [4.58, 0.83, -1.79], "Ga149": [-3.94, -0.53, -3.37], "Al211": [-5.33, 1.13, -0.98]}}, "other_routes_in_r²SCAN": ["Its top lies 0.12 eV over the given one's.", "Its top lies 0.22 eV over the given one's."], "run_times": ["r²SCAN relaxation in our DFT code (285 atoms): 92 s on 16 vCPUs (AMD EPYC).", "r²SCAN single point with a search for lower states in our DFT code (285 atoms): 141 s on 16 vCPUs (AMD EPYC).", "sketches of the reaction's routes from a model of springs: 5 s on 2 vCPUs (AMD EPYC).", "searches for saddles and their ends with a learned potential, and not DFT (286 atoms): 100 s on one shared H100.", "r²SCAN single point in our DFT code, 3 runs (286 atoms): 37 to 80 s each on 16 vCPUs (AMD EPYC, Intel Xeon).", "r²SCAN relaxation of a reaction's end in our DFT code, 6 runs (286 atoms): 85 to 268 s each on 16 vCPUs (AMD EPYC, Intel Xeon).", "r²SCAN elastic band in our DFT code, 3 runs (286 atoms): 2,787 to 6,973 s each on 16 vCPUs (Intel Xeon).", "r²SCAN single point with a search for lower states in our DFT code, 4 runs (284 to 286 atoms): 13 to 20 s each on one H100.", "r²SCAN relaxation of a reaction's end in our DFT code (284 atoms): 22 s on one H100.", "HSE06 relaxation in our DFT code (285 atoms): 342 s on 16 vCPUs (AMD EPYC).", "HSE06 single point with a search for lower states in our DFT code (285 atoms): 611 s on 32 vCPUs (AMD EPYC).", "HSE06 relaxation of a reaction's end in our DFT code, 3 runs (284 to 286 atoms): 16 to 36 s each on one H100.", "HSE06 elastic band in our DFT code (286 atoms): 142 s on one H100.", "HSE06 single point with a search for lower states in our DFT code, 4 runs (284 to 286 atoms): 41 to 58 s each on one H100.", "HISS single point with a search for lower states in our DFT code, 4 runs (284 to 286 atoms): 55 to 62 s each on one H100.", "HISS single point with a search for lower states in our DFT code (285 atoms): 607 s on 32 vCPUs (AMD EPYC).", "RPBE single point with a search for lower states in our DFT code, 4 runs (284 to 286 atoms): 11 to 12 s each on one H100.", "RPBE single point with a search for lower states in our DFT code (285 atoms): 323 s on 16 vCPUs (Intel Xeon).", "r²SCAN+rVV10 single point with a search for lower states in our DFT code, 4 runs (284 to 286 atoms): 13 to 22 s each on one H100.", "r²SCAN+rVV10 single point with a search for lower states in our DFT code (285 atoms): 280 s on 16 vCPUs (Intel Xeon).", "r²SCAN displacements of hydrogen in our DFT code, 3 runs (286 atoms): 295 to 1,359 s each on 16 vCPUs (AMD EPYC, Intel Xeon)."]}